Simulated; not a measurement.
{"formula": "Hf3As", "space_group": "C2/c", "property": "relaxed structure and formation energy", "method": {"name": "r²SCAN", "program": "dft", "known_error": "On compounds other than oxides and halides in our tests, it missed measured formation enthalpies by 0.06 eV per atom and volumes by 1.6% on average. Its competing phases and elements may have used any of our builds. Put on one zero, their energies agreed within 0.13 meV per atom in nine of ten, but about one magnetic run in fifty ended in another state."}, "notes": ["A learned potential took the relaxation's first steps, and DFT finished it. No distortion of lower symmetry was looked for, except any that an order of spins or orbitals brings, so the crystal may be unstable against one.", "The values with spin–orbit coupling rest on a further run, with no atom moved. All the others leave it out.", "The hull is built from a list of measured and predicted phases of these elements, in the same method. Most of those were relaxed by a learned potential and then loosely by DFT, which in a few left the potential's cell as it was.", "In our tests the cohesive energies of 22 transition metals missed by 0.4 eV per atom on average, and a compound carries its elements' errors in proportion.", "The states at the Fermi level are averaged over about 0.1 eV.", "A label such as Hf1 counts that element's sites, in the structure's order.", "The formation energy is relative to hcp Hf and black As (not its usual form)."], "values": {"formation_energy_eV_per_atom": -0.719, "energy_above_hull_meV_per_atom": 0, "cohesive_energy_eV_per_atom": 6.21, "band_gap_eV": 0.0, "states_at_fermi_level_per_eV_per_atom": 0.5, "unenhanced_sommerfeld_coefficient_mJ_per_K2_per_mol_of_atoms": 1.18, "density_g_per_cm3": 12.71, "volume_Å3_per_atom": 19.93, "magnetic_order": "none", "formation_energy_with_spin_orbit_eV_per_atom": -0.721, "band_gap_with_spin_orbit_eV": 0.0, "states_at_fermi_level_with_spin_orbit_per_eV_per_atom": 0.51, "dimensions_of_bonding": 3, "is_polar": false, "nearest_neighbours_Å": {"Hf–As": 2.71}, "neighbours": {"Hf1 and Hf5": "3 As at 2.71 to 2.95 Å and 10 Hf at 3.02 to 3.47 Å", "Hf2 and Hf3": "4 As at 2.76 to 2.81 Å and 10 Hf at 3.08 to 3.73 Å", "Hf4": "2 As at 2.76 and 2.86 Å and 12 Hf at 2.96 to 3.69 Å", "Hf6": "2 As at 2.76 and 2.97 Å and 12 Hf at 2.96 to 3.69 Å", "As1 and As2": "9 Hf at 2.71 to 2.97 Å"}, "lowest_mixture_of_other_formulas": [{"formula": "Hf2As", "space_group": "Pnnm", "share_of_atoms": 0.75, "formation_energy_eV_per_atom": -0.904, "structure_is_from": "the Materials Project"}, {"formula": "Hf", "share_of_atoms": 0.25}], "energy_above_that_mixture_meV_per_atom": -42}, "measured": ["Measured at an unlisted temperature: a = 15.390 Å, b = 5.379 Å, c = 15.333 Å and β = 90.29° (Willerström et al., Journal of Solid State Chemistry 31, 227, 1980; COD 1523085). The relaxed volume is 0.5% larger. In the measured cell, the relaxed fractional coordinates put every atom within 0.09 Å of its measured place.", "Measured: volume 19.83 Å³/atom (diffraction)."], "structure": {"cell": {"a": 15.416, "b": 5.39, "c": 15.35, "beta": 90.32}, "sites": [["Hf", "8f", 0.0494, 0.2471, 0.0167], ["Hf", "8f", 0.058, 0.4815, 0.8333], ["Hf", "8f", 0.0831, 0.0397, 0.6919], ["Hf", "8f", 0.1551, 0.2766, 0.5106], ["Hf", "8f", 0.2336, 0.2346, 0.3015], ["Hf", "8f", 0.2392, 0.2898, 0.9052], ["As", "8f", 0.0839, 0.0211, 0.3718], ["As", "8f", 0.1222, 0.4558, 0.1676]], "relaxed_in": "r²SCAN", "before_relaxation": {"source": "a measured one from the Crystallography Open Database", "space_group": "C2/c", "cell": {"a": 15.39, "b": 5.379, "c": 15.333, "beta": 90.29}, "sites": [["Hf", "8f", 0.0513, 0.2444, 0.0165], ["Hf", "8f", 0.0585, 0.4802, 0.8331], ["Hf", "8f", 0.0808, 0.0336, 0.6899], ["Hf", "8f", 0.157, 0.2769, 0.51], ["Hf", "8f", 0.2362, 0.2328, 0.3021], ["Hf", "8f", 0.2367, 0.2895, 0.9026], ["As", "8f", 0.0839, 0.0084, 0.3683], ["As", "8f", 0.1214, 0.4602, 0.1627]]}}, "notes_on_the_results": {"notes": ["Through its 2 to 4 As, each Hf shares edges with 0 to 7 Hf, and corners with 14 to 18 Hf (Hf–As–Hf 65 to 150°).", "Another structure of this formula, one built by analogy with a form of Hf₃Sb, in space group I-4, lies 3 meV per atom above the crystal, which counts as a tie, and has nearly the same volume.", "The relaxed crystal is itself among the listed phases, one from the Materials Project, and the Materials Project or the COD lists a sample in its space group.", "No lower state came from starting with parallel spins."]}, "run_times": {"relaxation_and_ground_state": ["The learned potential PET-MAD, first guess at the structure, which DFT may not use (32 atoms): 11 s on 4 vCPUs (AMD EPYC).", "r²SCAN single point, 5 runs (32 atoms): from 26 s (60 k-points, light settings) to 65 s (160 k-points) on 16 vCPUs (AMD EPYC), summing to 3.7 min.", "r²SCAN relaxation (32 atoms, 80 k-points, 5 steps): 76 s on 16 vCPUs (AMD EPYC).", "r²SCAN single point with band energies (32 atoms, 80 k-points, bands at 111 k-points): 1.8 min on 16 vCPUs (AMD EPYC).", "r²SCAN single point with density of states (32 atoms, 40 k-points, 320-point k-mesh for the density of states): 63 s on 16 vCPUs (AMD EPYC).", "r²SCAN+SOC single point with density of states (32 atoms, 40 k-points, 320-point k-mesh for the density of states): 6.0 min on 16 vCPUs (AMD EPYC).", "Together these used 3.7 vCPU-hours."]}}